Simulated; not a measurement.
{"formula": "TeSe2O6", "space_group": "P2_1/c", "property": "surface energy and band edges", "of": {"face": "(1 1 0)", "termination": "half a plane of TeO2, with O at 0.55 Å beneath it as cut"}, "method": {"name": "r²SCAN on a slab", "program": "dft"}, "notes": ["The cut leaves half of one plane on each side, and a face that ends in a whole plane can have very different values.", "The cut breaks 7.0 Te–O (2.15 to 2.17 Å) bonds per nm², for the two new faces together.", "The slab is bare and stoichiometric. A learned potential (PET-OMat) chose its cut and starting positions, from which r²SCAN relaxed it, with its middle held.", "The values leave out spin–orbit coupling.", "The remaining notes are on the crystal's structure and ground state.", "The gap in r²SCAN is typically 20 to 30% too narrow, by our tests.", "With spin–orbit coupling a gap in r²SCAN is usually too narrow, so it needn't be nearer the real one than the gap without."], "caution": "Some of these results are doubtful; see the notes after them.", "structure": {"cell": {"a": 4.93, "b": 8.901, "c": 7.157, "beta": 109.36}, "sites": [["Te", "2a", 0, 0, 0], ["Se", "4e", 0.3584, 0.1459, 0.6765], ["O", "4e", 0.0958, 0.0486, 0.7306], ["O", "4e", 0.2504, 0.1723, 0.1893], ["O", "4e", 0.37, 0.6478, 0.5986]], "relaxed_in": "r²SCAN", "starting_structure": "a calculated one from the Open Quantum Materials Database", "slab": {"atoms": 180, "thickness_A": 20.6, "surface_cell": {"a": 10.17, "b": 14.31, "gamma": 99.2}}}, "values": {"surface_energy_J_per_m2": null, "ionisation_energy_eV": null, "electron_affinity_eV": null}, "ground_state": {"method": "r²SCAN", "program": "dft", "energy_above_hull_meV_per_atom": 72, "magnetic_order": "none"}, "notes_on_the_results": {"notes": ["More than 3.5 Å below the face, neighbouring atoms move 0.8 Å against each other as the slab relaxes, so it may no longer be a piece of this crystal. So its figures are unreliable, and none is given as a value."], "on_the_method": {"known_error": "None applies, since it gives no value."}}, "run_times": {"this_property": ["The learned potential PET-OMat, first guess at the structure, which DFT may not use (18 atoms): 13 s on 4 vCPUs (Intel Xeon).", "The learned potential PET-OMat, screening and relaxations of candidate slabs, 4 runs: from 2.3 min (at most 128 atoms, 1 face) to 10 min (at most 128 atoms, 13 faces) on 16 vCPUs, summing to 24 min.", "r²SCAN relaxation in a fixed cell, 5 runs (cell with vacuum): from 61 s (72 atoms, 4 k-points, 10 steps) to 8.4 min (180 atoms, 4 k-points, 18 steps) on 16 vCPUs, summing to 20 min.", "r²SCAN single point, 9 runs: from 16 s (36 atoms, 24 k-points) to 3.0 min (90 atoms, 48 k-points, cell with vacuum) on 16 vCPUs, summing to 9.9 min.", "r²SCAN single point, 2 runs (18 atoms): 15 s (36 k-points) and 20 s (48 k-points) on 4 vCPUs (Intel Xeon).", "r²SCAN single point with band energies, 2 runs (bands at 14 k-points, cell with vacuum): 2.0 min (108 atoms, 6 k-points) and 7.9 min (180 atoms, 4 k-points) on 16 vCPUs (Intel Xeon).", "r²SCAN single point with band energies, 2 runs (18 atoms, bands at 1 k-point): 9 s (24 k-points) and 11 s (40 k-points) on 4 vCPUs (Intel Xeon).", "HSE06 single point with band energies (18 atoms, 40 k-points, bands at 2 k-points): 1.9 min on 16 vCPUs (Intel Xeon).", "Together these used 18 vCPU-hours.", "These runs were for 3 cuts of its faces together."]}}